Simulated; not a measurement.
{"formula": "Sc2Pd3Si2", "space_group": "Pbam", "property": "orbital make-up of the electronic states", "method": {"name": "r²SCAN, with Löwdin's projections of the states", "program": "our DFT code", "known_error": "In our tests on 61 crystals, our DFT code and VASP agreed within 0.05 eV on a centre and 1 point on a share nine times in ten, but another choice of orbitals often changes a share by 10 to 60% of itself, and typically moves a centre by 0.1 eV, or by 0.3 for an early metal's d and 0.7 for a metal's p."}, "notes": ["Our DFT code projects the states on free atoms' orbitals, made orthogonal by Löwdin's method, and our own script averages over energy, so counts and shares are approximate.", "A shell's centre is the mean energy of the middle 80% of its filled states, over all its element's atoms, and its marks are the means around their 10% and 90% points. Its count includes its share of the bonds, so a formally empty shell has one too.", "Energies are from the Fermi level, and states are counted down to −12 eV, or −17 for Sc 3d and Si 3p. A shell may have gaps between its marks, so its centre is a mean and needn't be a level. Weight in a distant band can pull a mark far out, and the centre too.", "Densities of states are of both spins, and are converged to about 5%, except beside narrow peaks and in dips. Those at the Fermi level are averaged over about 0.1 eV, so beside a steep edge they take in its tail.", "The rest of the states lies in shells that aren't named, such as most elements' outer s, or in no orbital, as between the atoms. Most metals' empty p shells aren't projected on, so their neighbours' counts and shares take in part of that weight.", "The d shell of Sc is wide enough to take in part of the neighbours' states, so its weight in the filled states and at the Fermi level can be too high."], "structure": {"cell": {"a": 6.406, "b": 8.732, "c": 4.032}, "sites": [["Sc", "4g", 0.1087, 0.3288, 0], ["Pd", "2a", 0, 0, 0], ["Pd", "4h", 0.1917, 0.5848, 0.5], ["Si", "4h", 0.0759, 0.8529, 0.5]], "relaxed_in": "r²SCAN", "starting_structure": "a calculated one, made by putting other elements into a structure from the Materials Project or the Crystallography Open Database and relaxing it with the learned potential PET-OMat"}, "values": {"filled_shells": {"Sc 3d": {"electrons_per_atom": 1.8, "centre_eV": -2.25, "lower_mark_eV": -5.8, "upper_mark_eV": -0.4}, "Pd 4d": {"electrons_per_atom": 9.2, "centre_eV": -3.91, "lower_mark_eV": -5.6, "upper_mark_eV": -2.3}, "Si 3p": {"electrons_per_atom": 3.1, "centre_eV": -3.67, "lower_mark_eV": -6.6, "upper_mark_eV": -0.8}}, "states_at_the_fermi_level_per_eV_per_atom": 0.3, "mean_states_per_eV_per_atom_in_ranges_from_the_fermi_level": {"−1.5 to 0 eV": 0.47, "−0.3 to 0 eV": 0.32, "0 to 0.3 eV": 0.29, "0 to 1.5 eV": 0.57}, "shares_at_the_fermi_level_percent": {"Sc 3d": 40, "Si 3p": 27, "Pd 4d": 19, "the rest": 14}, "states_at_the_fermi_level_per_eV_per_atom_of_its_element": {"Sc 3d": 0.42, "Pd 4d": 0.13, "Si 3p": 0.28}}, "ground_state": {"method": "r²SCAN", "program": "our DFT code", "energy_above_hull_meV_per_atom": 0, "magnetic_order": "none"}, "notes_on_the_results": {"notes": ["Within 1.5 eV of the Fermi level the density of states, per eV and atom and averaged over about 0.1 eV, is highest (1.11) at +0.95 eV. It stays above half of that from +0.68 to +1.28 eV. Within 1.5 eV of the Fermi level it is lowest (0.21) at +0.35 eV."]}, "run_times": {"this_property": ["Our DFT code, r²SCAN single point with density of states (14 atoms, 216 k-points, 1,280-point k-mesh for the density of states): 35 s on 16 vCPUs (AMD EPYC)."]}}